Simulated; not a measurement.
{"formula": "Zr2CrSi2", "space_group": "C2/m", "property": "plasma frequency and Fermi velocity", "method": {"name": "r²SCAN", "program": "The DFT code and BoltzTraP2 26.3.1", "known_error": "In our tests on 28 metals, its plasma frequencies missed the measured ones by 13% in the median and were mostly too high, most of all in the magnets Fe and FeSn, at 1.7 and 2.6 times the measured."}, "notes": ["BoltzTraP2 interpolated the bands from 907 irreducible k-points. The sums over the Fermi surface are at 300 K, without spin–orbit coupling. The plasma frequency is Drude's, unscreened. All electrons are taken to have one mean free path λ, which isn't calculated. Correlations that make electrons heavier are left out.", "These are the figures of the magnetic order that is given, and can change much with that order.", "The remaining notes are on the crystal's structure and ground state.", "r²SCAN puts the magnetic metals Cr, Fe and Co too low in energy beside many of their compounds, so one that has been made can seem unstable, most of all where that element is among its competing phases.", "r²SCAN can give a metal moments that are too large, or that the real one lacks, and can choose the wrong order."], "values": {"plasma_frequency_eV": 1.7, "rms_fermi_velocity_1e5_m_per_s": 2.05, "resistivity_times_mean_free_path_1e-16_ohm_m2": 38.7, "lowest_plasma_frequency_eV": 1.31, "highest_plasma_frequency_eV": 2.0, "resistivity_times_mean_free_path_along_best_axis_1e-16_ohm_m2": 26.9, "resistivity_times_mean_free_path_along_worst_axis_1e-16_ohm_m2": 60.5}, "structure": {"cell": {"a": 10.302, "b": 3.913, "c": 9.598, "beta": 118.12}, "sites": [["Zr", "4i", 0.0104, 0, 0.1801], ["Zr", "4i", 0.1907, 0, 0.6067], ["Cr", "4i", 0.2791, 0, 0.1311], ["Si", "4i", 0.368, 0, 0.9344], ["Si", "4i", 0.4828, 0, 0.616]], "relaxed_in": "r²SCAN", "starting_structure": "a calculated one from the Alexandria database"}, "ground_state": {"method": "r²SCAN", "program": "dft", "energy_above_hull_meV_per_atom": 54, "magnetic_order": "antiferromagnetic"}, "notes_on_the_results": {"notes": ["The plasma frequency is 2.00 eV at 6° from [101], 1.73 along b and 1.31 at 10° from [10−1], with a root mean square of 1.70. On their own k-mesh, these sums have 0.45 states per eV and atom at the Fermi level.", "The resistivity times λ is 26.9 × 10⁻¹⁶ Ω m² at 16° from the normal to the bc plane, 41.7 along b and 60.5 at 16° from c, with a harmonic mean of 38.7."]}, "run_times": {"this_property": ["r²SCAN single point with band energies, 5 runs (10 atoms, 540 k-points, spin-polarised): from 55 s (bands at 907 k-points) to 2.1 min (bands at 320 k-points) on 16 vCPUs, summing to 6.3 min.", "BoltzTraP2, band interpolation and Boltzmann transport, 3 runs (10 atoms, 10 bands): from 5 s (134 irreducible k-points) to 7 s (907 irreducible k-points) on 4 vCPUs (AMD EPYC), summing to 17 s.", "Together these used 1.7 vCPU-hours."]}}